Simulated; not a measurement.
{"formula": "MnCl2F", "space_group": "C2/m", "property": "effective masses", "method": {"name": "r²SCAN+U without spin–orbit coupling or phonons, as the bare bands' conductivity masses, averaged over each edge's carriers at 300 K", "program": "The DFT code and BoltzTraP2 26.3.1"}, "notes": ["The layers lie in the bc plane.", "A carrier's mass is the harmonic mean over directions.", "The distance to the next band is the least at one k-point, among the states within 0.1 eV of the edge.", "The moments are held in their order, which a real crystal may have lost at 300 K. Another order, even of nearly the same energy, can halve or double a heavy mass.", "Values are capped at 50 mₑ. A heavier mass is only rough, and the interpolation's noise can make it far too light.", "These masses can depend strongly on the U, and with the same U two codes differed by a quarter in one of our tests. Real carriers in such a crystal may hop as small polarons, which are left out.", "The remaining notes are on the crystal's structure and ground state.", "In our tests on five chlorides and bromides, the gap in r²SCAN with a U was up to 1.5 eV too narrow. We have tested no fluoride, whose gap may be several eV too narrow.", "r²SCAN+U can choose the wrong magnetic order, or give one to a crystal that really has none.", "With a U, an order of the d orbitals can distort a crystal far more than it really does."], "caution": "Some of these results are doubtful; see the notes after them.", "structure": {"cell": {"a": 12.397, "b": 3.868, "c": 3.489, "beta": 101.09}, "sites": [["Mn", "2a", 0, 0, 0], ["Cl", "4i", 0.136, 0, 0.6451], ["F", "2b", 0, 0.5, 0]], "relaxed_in": "r²SCAN+U (U = 1.7 eV on Mn)", "starting_structure": "a calculated one from the Open Quantum Materials Database"}, "values": {"electron_mass_mₑ": 0.83, "electron_masses_by_direction_mₑ": {"at 30° from c": 0.47, "along b": 1.2, "at 25° from [101]": 1.5}, "electron_mass_within_layers_mₑ": 0.78, "electron_density_of_states_mass_mₑ": 0.93, "effective_density_of_conduction_states_at_300_K_per_cm3": 2.2e+19, "distance_to_the_next_conduction_band_of_its_spin_eV": 3.13, "hole_mass_mₑ": 4.9, "hole_masses_by_direction_mₑ": {"along b": 2.3, "at 2° from c": 5.6, "at 2° from the normal to the bc plane": "over 50"}, "hole_mass_within_layers_mₑ": 3.3, "hole_density_of_states_mass_mₑ": 9.4, "effective_density_of_valence_states_at_300_K_per_cm3": 7.3e+20, "distance_to_the_next_valence_band_of_its_spin_eV": 0.89}, "ground_state": {"method": "r²SCAN+U", "program": "dft", "energy_above_hull_meV_per_atom": 18, "magnetic_order": "antiferromagnetic"}, "notes_on_the_results": {"notes": ["Holes: 2.34 mₑ along b, 5.64 at 2° from c and 120 at 2° from the normal to the bc plane, with a harmonic mean of 4.90. Within the layers the mass runs from 2.34 mₑ along b to 5.64 along c, with a harmonic mean of 3.31. Their density-of-states mass, with all bands and valleys, is 9.44 mₑ. At the edge's own wavevector, the next band of its spin lies 1.25 eV lower. Among the states within 0.1 eV of the edge, that vertical distance falls to about 0.89 eV.", "The gap of these bands, 0.15 eV, is well under HSE06's, 1.31, but HSE06 can overstate the gaps of such compounds, so either may be the nearer.", "The real crystal may be a metal, without these band edges.", "The magnetic cell is twice as large as the crystal's primitive cell. That folds the bands, so the next band can be the same one, brought from another wavevector.", "The remaining notes are on the crystal's structure and ground state.", "The crystal's relaxation began in space group I-42d with 8 atoms in the primitive cell, and didn't keep that symmetry.", "The pattern of the opposed spins is in doubt, since the order that was lowest in rougher runs seems to lack a change of structure by which the ground state gained."], "on_the_method": {"known_error": "We have no test on magnets or on bands as narrow as its holes', whose masses depend strongly on the functional and the U, and whose real carriers often hop as small polarons."}}, "run_times": {"this_property": ["r²SCAN+U single point with band energies, 6 runs (8 atoms, 288 k-points, spin-polarised): from 32 s (bands at 302 k-points) to 51 s (bands at 320 k-points) on 16 vCPUs (Intel Xeon), summing to 4.0 min.", "BoltzTraP2, band interpolation and Boltzmann transport (8 atoms, 4 bands, 690 irreducible k-points): 8 s on 4 vCPUs (AMD EPYC).", "Together these used 64 vCPU-minutes."]}}